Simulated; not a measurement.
{"formula": "MnN2F2", "space_group": "C2/m", "property": "magnetic ordering temperature, exchange couplings and magnons", "method": {"name": "r²SCAN+rVV10 fit to collinear orders' energies, with a classical Monte Carlo", "program": "The DFT code and UppASD 6.0.2", "known_error": "On insulators in our tests, it came within a quarter of the measured ordering temperature for 8 of 17, and was mostly too high."}, "notes": ["These values belong to the calculated collinear order, which may well not be the real one, and another order would have others.", "The couplings are from the energies of collinear orders, with the relaxed crystal held. 20 runs were made, in cells of up to 20 atoms. The k-meshes have 32 to 72 points.", "The model leaves out anisotropy, which can hold a collinear order against a small gain.", "The Curie–Weiss temperature is much rougher than an ordering temperature, and can have the wrong sign where couplings compete.", "A coupling's neighbours are the number of such pairs that an atom of its first site has, on average.", "With the same couplings, quantum spins S would have mean-field and Curie–Weiss temperatures (S + 1)/S times as large as these classical ones.", "For Cr, Mn, Fe and Ni, r²SCAN's couplings are about 1.2 to 2.2 times too strong (judging by Alaei et al., arXiv:2504.15764). Classical spins order too low, which partly hides that in the temperature.", "The remaining notes are on the crystal's structure and ground state.", "Without a U, the gap in r²SCAN+rVV10 of a compound with moments on an open d shell can be several times too narrow.", "r²SCAN+rVV10 can choose the wrong magnetic order, or give one to a crystal that really has none."], "caution": "Some of these results are doubtful; see the notes after them.", "structure": {"cell": {"a": 5.784, "b": 3.336, "c": 7.535, "beta": 93.8}, "sites": [["Mn", "2a", 0, 0, 0], ["N", "4i", 0.0194, 0, 0.43], ["F", "4i", 0.3229, 0, 0.8776]], "relaxed_in": "r²SCAN+rVV10", "starting_structure": "a calculated one from the Alexandria database"}, "values": {"curie_temperature_K": null, "mean_field_temperature_K": 10, "curie_weiss_temperature_K": 10.0, "model_keeps_the_order": false, "magnon_bandwidth_meV": null, "mean_spins_with_what_they_induce_μB": {"Mn": 5.0}, "chief_couplings": [{"pair": "Mn–Mn", "distance_Å": 3.34, "neighbours": 2, "J_meV": 0.46}, {"pair": "Mn–Mn", "distance_Å": 3.34, "neighbours": 4, "J_meV": 0.43}, {"pair": "Mn–Mn", "distance_Å": 5.78, "neighbours": 6, "J_meV": 0.04}, {"pair": "Mn–Mn", "distance_Å": 6.68, "neighbours": 6, "J_meV": -0.05}, {"pair": "Mn–Mn", "distance_Å": 7.54, "neighbours": 2, "J_meV": 0.0}]}, "ground_state": {"method": "r²SCAN+rVV10", "program": "dft", "energy_above_hull_meV_per_atom": 70, "magnetic_order": "ferromagnetic", "kind_of_order_is_decided_in_this_method": false}, "notes_on_the_results": {"notes": ["They are fitted to E = −Σ J e·e over pairs of unit vectors, so a positive J favours parallel spins. There are 7 couplings, out to 7.5 Å, which take in those of longer bonds. The fit misses the energies by 0.00 meV per spin, where those energies span 1.9 meV per spin.", "All of one atom's couplings add up to: Mn +2.58 meV.", "Cooled in UppASD, the model ends in another collinear order, under 0.01 meV per spin below this order. That gain is 0.2% of the cooled state's energy. In that state the Mn–Mn pairs at 7.54 Å that are parallel in this order have a mean cosine of −1.00.", "In a classical Monte Carlo (UppASD) the cooled state orders at 4.4 K, against 10 K in mean field. Since that state isn't the collinear order that was calculated, only the mean-field figure, which is nearly the same for both, is given as a value. In one direction its order has next to no stiffness, since its layers or chains are hardly coupled or since couplings cancel, and a lone layer or chain of such spins never quite orders. So the Monte Carlo's figure is only an estimate: the temperature at which the order spreads across the finite sample that was simulated, or across one of its layers. Whether and where the real crystal orders would depend on its anisotropy and on quantum fluctuations, which are left out.", "The remaining notes are on the crystal's structure and ground state.", "The magnetic order is undecided, since the lowest states are too close to rank with confidence."]}, "run_times": {"this_property": ["r²SCAN+rVV10 single point, 14 runs (spin-polarised): from 5 s to 9 s (both of those: 10 atoms, 72 k-points) on 16 vCPUs (AMD EPYC), summing to 98 s.", "r²SCAN+rVV10 single point, 6 runs (10 atoms, spin-polarised): from 7 s (60 k-points) to 10 s (64 k-points) on 4 vCPUs (AMD EPYC), summing to 47 s.", "UppASD, classical Heisenberg Monte Carlo temperature scan with the model's ground state (1 spin and 10 couplings per cell, supercells of some thousands of spins): 53 s on 16 vCPUs (AMD EPYC).", "Together these used 43 vCPU-minutes."]}}